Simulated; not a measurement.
{"formula": "PbSc2S4", "space_group": "Pnma", "property": "electronic permittivity and Born charges", "method": {"name": "HSE06 perturbation theory, with the ions held, on the structure from r²SCAN", "program": "dft", "known_error": "In our tests of HSE06 on 19 crystals without moments, the electronic permittivity was typically 2% from the measured one, and at worst 35% too low."}, "notes": ["The indices and the reflectance, at normal incidence, hold well below the gap and above the vibrations, and the polarisability is by Clausius and Mossotti's relation. A single permittivity is a mean over directions, and the single index and the reflectance follow from the mean electronic permittivity. The principal indices are listed lowest first, and the birefringence is their spread.", "Tensors have x along a and y in the plane of a and b, and a Born tensor is that of the atom at its site's listed position, with a row for each direction of the field. An element's sites are numbered in the structure's order.", "The structure's stability wasn't tested in HSE06.", "The values leave out spin–orbit coupling.", "The remaining notes are on the crystal's structure and ground state.", "Without spin–orbit coupling, the gap in r²SCAN of a compound of Pb, Bi or Po can be far wider than the real one, as it is in PbTe and Bi₂Te₃.", "With spin–orbit coupling a gap in r²SCAN is usually too narrow, so it needn't be nearer the real one than the gap without."], "caution": "Some of these results are doubtful; see the notes after them.", "values": {"electronic_permittivity": 7.89, "refractive_index": 2.81, "principal_refractive_indices": [2.804, 2.804, 2.82], "birefringence": 0.016, "reflectance_below_the_gap": 0.226, "electronic_polarisability_Å3_per_formula_unit": 25.3, "electronic_permittivity_tensor": [[7.86, 0, 0], [0, 7.86, 0], [0, 0, 7.95]], "born_charges_e": [{"site": "Pb", "mean": 4.15, "tensor": [[4.65, 0, 0.18], [0, 3.82, 0], [0.21, 0, 3.99]]}, {"site": "Sc1", "mean": 4.03, "tensor": [[3.53, 0, 0.05], [0, 4.24, 0], [-0.41, 0, 4.31]]}, {"site": "Sc2", "mean": 3.84, "tensor": [[3.32, 0, -0.46], [0, 4.31, 0], [-0.44, 0, 3.89]]}, {"site": "S1", "mean": -3.03, "tensor": [[-2.91, 0, -0.58], [0, -3.27, 0], [-0.3, 0, -2.91]]}, {"site": "S2", "mean": -3.0, "tensor": [[-3.2, 0, -0.36], [0, -3.33, 0], [-0.37, 0, -2.48]]}, {"site": "S3", "mean": -3.01, "tensor": [[-2.53, 0, 0.5], [0, -3.28, 0], [0.36, 0, -3.23]]}, {"site": "S4", "mean": -2.97, "tensor": [[-2.85, 0, 0.25], [0, -2.5, 0], [0.17, 0, -3.57]]}]}, "structure": {"cell": {"a": 11.753, "b": 3.768, "c": 13.714}, "sites": [["Pb", "4c", 0.2431, 0.25, 0.1705], ["Sc", "4c", 0.0572, 0.25, 0.3885], ["Sc", "4c", 0.083, 0.25, 0.9038], ["S", "4c", 0.0874, 0.25, 0.5725], ["S", "4c", 0.2975, 0.25, 0.8422], ["S", "4c", 0.3789, 0.25, 0.5294], ["S", "4c", 0.4664, 0.25, 0.2841]], "relaxed_in": "r²SCAN", "starting_structure": "a measured one from the Crystallography Open Database"}, "ground_state": {"method": "r²SCAN", "program": "dft", "energy_above_hull_meV_per_atom": 0, "magnetic_order": "none"}, "notes_on_the_results": {"notes": ["Those differ slightly, which adds to the error of any difference between the runs, and can by itself fail a check.", "The field's first k-mesh was too coarse, so HSE06's response is from a finer one."]}, "run_times": {"this_property": ["HSE06 single point (28 atoms, 8 k-points): 21 s on 16 vCPUs (AMD EPYC).", "HSE06 DFPT permittivity and Born charges with their ground state (28 atoms, 8 k-points): 18 min on 32 vCPUs (AMD EPYC).", "r²SCAN DFPT permittivity and Born charges with their ground state (28 atoms, 8 k-points): 89 s on 16 vCPUs (AMD EPYC).", "r²SCAN DFPT permittivity and Born charges with their ground state (28 atoms, 24 k-points, further k-points of its own for the field's response): 65 s on 16 vCPUs (AMD EPYC).", "HSE06 DFPT permittivity and Born charges with their ground state (28 atoms, 32 k-points, further k-points of its own for the field's response): 3.8 min on 32 vCPUs (AMD EPYC).", "Together these used 12 vCPU-hours."]}}